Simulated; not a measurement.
{"material": "Im-3m Nb(100) on Cmcm Fe₃Al₂Si₄(021)", "family": "joints between two conductors", "design": {"substrate": "Fe3Al2Si4", "film": "Nb", "fit": 1}, "method": "One abrupt interface between two stoichiometric slabs in vacuum, at 0 K, with the film strained to the substrate. Indices are on the axes of each space group's standard setting. Each crystal was relaxed beforehand in r²SCAN+rVV10 in VASP. The learned potential PET-MAD ranked its faces and endings, and with D3 chose the arrangement, and but for magnetic metals and some other magnets set the film's thinning and inner displacements and each slab's far face, which DFT holds as they are. r²SCAN+rVV10 in our DFT code (PAW, 480 eV, dipole correction) relaxed up to 6 Å on each side of the interface, and the same atoms of each slab alone, for up to three pairs of endings. The values are those of the pair with the highest work of separation less the cost of its two cuts, which is the potential's less what the bare slabs gain in DFT.", "check_against_measurements": {"summary": "The works were compared with published values for 30 pairs. The 6 pairs of solid elements, whose values rest on estimated surface energies, were 0.27 J/m² off (root mean square), but the 24 of a metal on a carbide, nitride or boride, mostly measured as liquid drops and then raised by 28% (the median by which the solid metals' calculated surface energies exceed their liquids' measured surface tensions), were 1.3 J/m² too high on average, and their differences hardly beat predicting none (1.15 against 1.26 J/m²). The work functions of 41 faces, nearly all of elements, were 0.31 eV off, and 0.11 eV too low on average. Works between other compounds, and the distance, are unchecked. About a fifth of the library was added after this comparison: most of its magnets, ordered alloys and semimetals, every crystal of over 24 atoms, and those with Pr, Nd or a noble gas.", "properties": {"work of separation": {"bar": "missed, with an error in a change of 1.18 J/m², against a bar of 0.45 and 1.44 for predicting no change", "least_change_taken_as_resolved": "1.45 J/m²"}, "contact potential": {"bar": "missed, with an error in a change of 0.41 eV, against a bar of 0.30 and 0.82 for predicting no change", "least_change_taken_as_resolved": "0.45 eV"}}}, "warnings": ["Nothing tests how far the two crystals would react in time, or whether this interface could be grown. Other faces, endings or oxygen contents can give very different values."], "caution": "Some of these results are doubtful; see the notes after them.", "substrate": {"formula": "Fe3Al2Si4", "space_group": "Cmcm", "lattice_lengths_A": [3.621, 12.104, 9.961], "face": "(021)", "cells_in_the_ending": 1, "outer_planes_before_relaxing": "Si₂, Fe at 0.4 Å, Fe at 1.2 Å, FeSi₂ at 1.7 Å", "on_the_relaxed_bare_face": "each element's outermost atom lies at a depth of 0.0 Å for Si, 1.0 Å for Fe and 2.4 Å for Al", "bare_work_function_eV": 4.88}, "film": {"formula": "Nb", "space_group": "Im-3m", "lattice_lengths_A": [3.294, 3.294, 3.294], "face": "(100)", "cells_in_the_ending": 1, "outer_planes_before_relaxing": "Nb, Nb at 1.6 Å", "note": "The lattice lengths are the unstrained crystal's, and the bare levels the strained film's.", "bare_work_function_eV": 3.75}, "fit": "8 cells of Nb(100) on 2 of Fe₃Al₂Si₄(021), with [02-1] along [100], in 84.4 Å² and 164 atoms; the film is strained by +0.2% and −2.9% in the plane and +1.9% along its normal", "values": {"work_of_separation_J_per_m2": 4.6, "shortest_distance_across_A": 2.36, "contact_potential_eV": -1.13}, "standard_errors": {}, "definitions": {"work_of_separation_J_per_m2": "The energy to part the interface into two relaxed slabs, with the film still strained.", "shortest_distance_across_A": "The shortest distance between an atom of the substrate and one of the film.", "contact_potential_eV": "The film's work function less the substrate's, on the bare faces that join."}, "search": ["the learned potential PET-MAD, with D3's dispersion, relaxed 30 placings of 3 pairs of endings, and has a work of separation of 5.04 J/m² for this one", "Fe₃Al₂Si₄ ends, before relaxing and in one cell of its face, in Si₂, Fe at 0.4 Å, Fe at 1.2 Å, FeSi₂ at 1.7 Å"], "other_endings": ["in the same DFT with Fe₃Al₂Si₄ ending in Fe, FeSi₂ at 0.4 Å, AlSi at 0.8 Å, Si at 1.6 Å, which ranks 0.46 J/m² behind: contact potential −0.81 eV and work of separation 4.17 J/m², with a bare work function of 4.56 eV for Fe₃Al₂Si₄ and Nb–Fe nearest across (its joined cell's furthest atom, of Si, moved 1.32 Å; less sure, for a rearranged joined cell)", "in the same DFT with Fe₃Al₂Si₄ ending in FeAl, Si at 0.3 Å, Si at 1.0 Å, FeAl₂ at 1.6 Å, which ranks 0.60 J/m² behind: contact potential −0.62 eV and work of separation 4.04 J/m², with a bare work function of 4.37 eV for Fe₃Al₂Si₄ and Nb–Fe nearest across (its joined cell's furthest atom, of Al, moved 2.55 Å; less sure, for a rearranged joined cell)"], "bonding": "shortest distance across 2.36 Å (Nb–Fe, the film's atom first); contacts within 1.17 times their covalent radii and 0.7 Å of both atoms' shortest: Nb–Fe 17.8 per nm² at 2.36–3.23 Å, Nb–Si 40.3 per nm² at 2.52–3.20 Å, Nb–Al 7.1 per nm² at 2.62–3.04 Å", "structure": {"cell_A": [[-7.241, 0.0, 0.0], [1.81, -11.656, 0.0], [0.0, 0.0, 40.32]], "symbols": "Fe Al Si Si Fe Al Al Fe Si Si Al Fe Si Si Fe Fe Si Si Fe Al Si Si Fe Al Al Fe Si Si Al Fe Si Si Fe Fe Si Si Fe Al Si Si Fe Al Al Fe Si Si Al Fe Si Si Fe Fe Si Si Fe Al Si Si Fe Al Al Fe Si Si Al Fe Si Si Fe Fe Si Si Fe Al Si Si Fe Al Al Fe Si Si Al Fe Si Si Fe Fe Si Si Fe Al Si Si Fe Al Al Fe Si Si Al Fe Si Si Fe Fe Si Si Nb Nb Nb Nb Nb Nb Nb Nb Nb Nb Nb Nb Nb Nb Nb Nb Nb Nb Nb Nb Nb Nb Nb Nb Nb Nb Nb Nb Nb Nb Nb Nb Nb Nb Nb Nb Nb Nb Nb Nb Nb Nb Nb Nb Nb Nb Nb Nb Nb Nb Nb Nb Nb Nb Nb Nb", "substrate_atoms": 108, "positions_from_the_learned_potential_A": [[-0.0, -3.1, 7.14], [-0.0, -5.68, 7.38], [-5.43, -1.61, 7.37], [-5.43, -4.14, 8.04], [0.0, -0.85, 8.5], [-0.0, -10.74, 8.33], [-0.0, -8.15, 8.53], [-5.43, -6.34, 8.94], [-0.0, -3.0, 9.38], [0.0, -5.7, 10.1], [-5.43, -1.34, 10.12], [-5.43, -4.05, 10.4], [-5.43, -11.08, 10.26], [-5.43, -8.17, 10.37], [-0.0, -9.56, 10.86], [-5.43, -6.18, 11.63], [-0.0, -7.56, 12.01], [-0.0, -4.4, 12.05], [-3.62, -11.64, 12.15], [-5.43, -2.57, 12.38], [-5.43, -10.04, 12.42], [0.0, -1.01, 13.15], [-0.0, -9.34, 13.57], [-5.43, -7.58, 13.77], [-5.43, -4.99, 13.83], [0.0, -3.23, 14.03], [0.0, -11.56, 14.45], [-5.43, -2.53, 15.18], [-5.43, -9.97, 15.23], [0.0, -0.9, 15.49], [-0.0, -8.12, 15.57], [-0.0, -5.03, 15.6], [-5.43, -6.41, 16.0], [0.0, -3.01, 16.75], [-5.43, -4.39, 17.19], [-5.44, -1.3, 17.18], [-5.43, -8.52, 17.27], [-5.43, -11.11, 17.53], [0.03, -6.88, 17.58], [-0.01, -9.52, 18.24], [-5.41, -6.17, 18.8], [-0.01, -4.42, 18.94], [-0.02, -1.84, 18.94], [-5.45, -0.09, 19.16], [-5.43, -8.44, 19.56], [-5.43, -10.91, 20.34], [-0.07, -6.74, 20.31], [-0.05, -9.42, 20.56], [-5.39, -4.8, 20.88], [-5.47, -2.01, 20.65], [-0.03, -3.37, 21.06], [0.09, -11.59, 21.71], [-0.07, -1.52, 22.4], [-4.55, -9.74, 22.92], [-3.62, -3.1, 7.14], [-3.63, -5.68, 7.38], [-1.81, -1.61, 7.37], [-1.81, -4.14, 8.04], [-3.62, -0.85, 8.5], [-3.62, -10.74, 8.33], [-3.62, -8.15, 8.53], [-1.81, -6.34, 8.94], [-3.62, -3.0, 9.38], [-3.62, -5.7, 10.1], [-1.81, -1.34, 10.12], [-1.81, -4.05, 10.4], [-1.81, -11.08, 10.26], [-1.81, -8.17, 10.37], [-3.62, -9.56, 10.86], [-1.81, -6.18, 11.63], [-3.62, -7.56, 12.01], [-3.62, -4.4, 12.05], [-0.0, -11.64, 12.15], [-1.81, -2.57, 12.38], [-1.81, -10.04, 12.42], [-3.62, -1.01, 13.15], [-3.62, -9.34, 13.57], [-1.81, -7.58, 13.77], [-1.81, -4.99, 13.83], [-3.62, -3.23, 14.03], [-3.62, -11.56, 14.45], [-1.81, -2.53, 15.18], [-1.81, -9.97, 15.23], [-3.62, -0.9, 15.49], [-3.62, -8.12, 15.57], [-3.62, -5.03, 15.6], [-1.81, -6.41, 16.0], [-3.63, -3.01, 16.75], [-1.81, -4.37, 17.17], [-1.82, -1.28, 17.16], [-1.82, -8.52, 17.25], [-1.82, -11.12, 17.53], [-3.64, -6.88, 17.57], [-3.61, -9.53, 18.29], [-1.81, -6.17, 18.69], [-3.6, -4.41, 18.96], [-3.63, -1.84, 18.96], [-1.82, -0.07, 19.11], [-1.81, -8.44, 19.57], [-1.84, -11.02, 20.41], [-3.48, -6.79, 20.31], [-3.59, -9.45, 20.63], [-1.82, -4.86, 20.9], [-1.8, -1.97, 20.65], [-3.6, -3.27, 21.07], [-5.64, -0.03, 21.82], [-3.6, -1.16, 22.34], [0.34, -9.28, 22.81], [-5.52, -2.01, 33.18], [-4.5, -11.47, 31.67], [-2.35, -10.74, 30.0], [-4.5, -11.47, 28.31], [-2.43, -10.71, 26.7], [-5.89, -0.12, 24.57], [-2.01, -10.31, 23.01], [0.36, -4.92, 33.18], [-0.43, -2.73, 31.67], [-5.52, -2.0, 30.0], [-0.43, -2.73, 28.31], [-5.49, -2.09, 26.66], [-0.31, -2.69, 25.03], [-5.3, -2.91, 23.13], [-2.58, -3.46, 33.18], [-3.37, -1.27, 31.67], [-1.22, -0.54, 30.0], [-3.37, -1.27, 28.31], [-1.17, -0.47, 26.72], [-3.41, -1.28, 25.09], [0.57, -11.61, 24.05], [-5.29, -9.29, 33.18], [-6.08, -7.1, 31.67], [-3.93, -6.37, 30.0], [-6.08, -7.1, 28.31], [-3.95, -6.4, 26.66], [1.08, -7.22, 24.67], [-3.63, -5.52, 22.84], [-0.99, -7.83, 33.18], [-1.78, -5.64, 31.67], [0.37, -4.91, 30.0], [-1.78, -5.64, 28.31], [0.35, -4.99, 26.64], [-1.75, -5.63, 24.95], [0.14, -5.21, 22.91], [-3.94, -6.38, 33.18], [-4.73, -4.19, 31.67], [-2.57, -3.46, 30.0], [-4.72, -4.18, 28.31], [-2.51, -3.44, 26.66], [-4.69, -4.44, 25.09], [-2.11, -3.14, 23.18], [-1.22, -0.55, 33.18], [-0.2, -10.01, 31.67], [-5.29, -9.28, 30.0], [-0.2, -10.01, 28.31], [-5.31, -9.36, 26.47], [-0.62, -9.51, 25.19], [-5.36, -7.48, 21.96], [-2.35, -10.75, 33.18], [-3.14, -8.56, 31.67], [-0.99, -7.83, 30.0], [-3.14, -8.55, 28.31], [-1.05, -7.7, 26.8], [-3.29, -8.31, 24.74], [-1.61, -7.56, 22.42]], "relaxed_positions_A": [[-0.0, -3.1, 7.14], [-0.0, -5.68, 7.38], [-5.43, -1.61, 7.37], [-5.43, -4.14, 8.04], [0.0, -0.85, 8.5], [-0.0, -10.74, 8.33], [-0.0, -8.15, 8.53], [-5.43, -6.34, 8.94], [-0.0, -3.0, 9.38], [0.0, -5.7, 10.1], [-5.43, -1.34, 10.12], [-5.43, -4.05, 10.4], [-5.43, -11.08, 10.26], [-5.43, -8.17, 10.37], [-0.0, -9.56, 10.86], [-5.43, -6.18, 11.63], [-0.0, -7.56, 12.01], [-0.0, -4.4, 12.05], [-3.62, -11.64, 12.15], [-5.43, -2.57, 12.38], [-5.43, -10.04, 12.42], [0.0, -1.01, 13.15], [0.0, -9.34, 13.57], [-5.43, -7.58, 13.77], [-5.43, -4.99, 13.83], [0.0, -3.23, 14.03], [0.0, -11.56, 14.45], [-5.43, -2.53, 15.18], [-5.43, -9.97, 15.23], [0.0, -0.9, 15.49], [0.0, -8.12, 15.57], [0.0, -5.03, 15.6], [-5.43, -6.41, 16.0], [0.0, -3.03, 16.76], [-5.43, -4.4, 17.19], [-5.44, -1.3, 17.19], [-5.42, -8.53, 17.32], [-5.44, -11.12, 17.56], [0.01, -6.9, 17.58], [-0.02, -9.52, 18.28], [-5.42, -6.2, 18.81], [-0.01, -4.45, 18.95], [-0.02, -1.85, 18.96], [-5.44, -0.09, 19.22], [-5.44, -8.46, 19.61], [-5.45, -10.93, 20.37], [-0.1, -6.75, 20.37], [-0.08, -9.42, 20.6], [-5.4, -4.82, 20.9], [-5.47, -1.97, 20.69], [-0.03, -3.38, 21.08], [0.07, -11.63, 21.74], [-0.06, -1.54, 22.38], [-4.6, -9.73, 23.11], [-3.62, -3.1, 7.14], [-3.63, -5.68, 7.38], [-1.81, -1.61, 7.37], [-1.81, -4.14, 8.04], [-3.62, -0.85, 8.5], [-3.62, -10.74, 8.33], [-3.62, -8.15, 8.53], [-1.81, -6.34, 8.94], [-3.62, -3.0, 9.38], [-3.62, -5.7, 10.1], [-1.81, -1.34, 10.12], [-1.81, -4.05, 10.4], [-1.81, -11.08, 10.26], [-1.81, -8.17, 10.37], [-3.62, -9.56, 10.86], [-1.81, -6.18, 11.63], [-3.62, -7.56, 12.01], [-3.62, -4.4, 12.05], [-0.0, -11.64, 12.15], [-1.81, -2.57, 12.38], [-1.81, -10.04, 12.42], [-3.62, -1.01, 13.15], [-3.62, -9.34, 13.57], [-1.81, -7.58, 13.77], [-1.81, -4.99, 13.83], [-3.62, -3.23, 14.03], [-3.62, -11.56, 14.45], [-1.81, -2.53, 15.18], [-1.81, -9.97, 15.23], [-3.62, -0.9, 15.49], [-3.62, -8.12, 15.57], [-3.62, -5.03, 15.6], [-1.81, -6.41, 16.0], [-3.63, -3.02, 16.76], [-1.82, -4.38, 17.18], [-1.83, -1.29, 17.18], [-1.83, -8.53, 17.28], [-1.83, -11.12, 17.54], [-3.63, -6.89, 17.57], [-3.62, -9.54, 18.35], [-1.82, -6.19, 18.7], [-3.61, -4.43, 18.98], [-3.64, -1.84, 18.97], [-1.85, -0.07, 19.16], [-1.82, -8.44, 19.59], [-1.86, -11.04, 20.49], [-3.46, -6.8, 20.38], [-3.59, -9.43, 20.7], [-1.82, -4.85, 20.96], [-1.82, -1.99, 20.67], [-3.63, -3.27, 21.14], [-5.69, -0.0, 21.92], [-3.64, -1.13, 22.51], [0.33, -9.31, 22.83], [-5.45, -2.02, 33.24], [-4.43, -11.49, 31.73], [-2.28, -10.76, 30.06], [-4.43, -11.48, 28.37], [-2.35, -10.7, 26.8], [-5.8, -0.17, 24.64], [-2.02, -10.3, 23.11], [0.43, -4.94, 33.24], [-0.36, -2.75, 31.73], [-5.45, -2.01, 30.06], [-0.36, -2.74, 28.37], [-5.41, -2.1, 26.74], [-0.26, -2.7, 25.13], [-5.31, -2.97, 23.14], [-2.51, -3.48, 33.24], [-3.3, -1.29, 31.73], [-1.15, -0.56, 30.06], [-3.3, -1.28, 28.37], [-1.1, -0.49, 26.79], [-3.31, -1.26, 25.2], [0.64, -11.63, 24.02], [-5.23, -9.31, 33.24], [-6.02, -7.12, 31.73], [-3.87, -6.38, 30.06], [-6.02, -7.11, 28.37], [-3.88, -6.42, 26.75], [1.19, -7.23, 24.78], [-3.63, -5.5, 22.94], [-0.93, -7.85, 33.24], [-1.72, -5.66, 31.73], [0.43, -4.93, 30.06], [-1.72, -5.66, 28.37], [0.42, -4.98, 26.72], [-1.67, -5.6, 25.04], [0.18, -5.23, 22.99], [-3.87, -6.39, 33.24], [-4.66, -4.2, 31.73], [-2.51, -3.47, 30.06], [-4.66, -4.2, 28.37], [-2.44, -3.47, 26.77], [-4.63, -4.42, 25.18], [-2.05, -3.11, 23.2], [-1.15, -0.57, 33.24], [-0.13, -10.03, 31.73], [-5.22, -9.3, 30.06], [-0.13, -10.03, 28.37], [-5.23, -9.35, 26.55], [-0.49, -9.62, 25.28], [-5.37, -7.48, 22.04], [-2.28, -10.76, 33.24], [-3.08, -8.57, 31.73], [-0.92, -7.84, 30.06], [-3.07, -8.57, 28.37], [-0.98, -7.71, 26.81], [-3.23, -8.32, 24.86], [-1.58, -7.53, 22.64]], "largest_force_eV_per_A": 0.038}, "notes_on_the_results": {"warnings": ["The joined cell has rearranged, moving an atom of Si in Fe₃Al₂Si₄ by 2.2 Å and an atom of Nb in Nb by 2.2 Å, and another search could end elsewhere."]}, "run_times": ["structure search with the learned potential PET-MAD and D3 (164 atoms): 490 s on 16 vCPUs (AMD EPYC).", "r²SCAN+rVV10 relaxation of a slab in our DFT code, 9 runs (56 to 164 atoms): 98 to 1,019 s each on 16 vCPUs (AMD EPYC).", "r²SCAN+rVV10 single point of a slab in our DFT code, 3 runs (164 atoms): 408 to 440 s each on 60 vCPUs (Intel Xeon).", "r²SCAN+rVV10 single point of a slab in our DFT code, 4 runs (56 to 108 atoms): 110 to 180 s each on 16 vCPUs (AMD EPYC)."]}